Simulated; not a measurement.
{"series": "H in the O vacancy + H on a nearby anion → the vacancy + H₂, in a cell of charge +2, at the vacancy that O75 leaves in a stack of amorphous Al₂O₃ on amorphous InGa₃Zn₂O₈, and in stacks made from the same glass, by the channel's share of In among In and Ga", "what_changes": "the channel's share of In among In and Ga, and with it the glass's own bonds and built-in field, as it rearranged when its cations were replaced. So a change between members is partly an accident of this small cell, and needn't have the sign of the mean over a film", "about": "These values are gathered from the members' own records, and the series may have further members that aren't given here. A pair of members is compared in the methods that have both. The methods disagree on it if two put it in opposite orders, each by more than any stated margin, and it's otherwise too close to tell if one is within that margin. Signs are counted likewise. A percentage is null where the mean size is within the margin. Agreement between methods doesn't show that they're right.", "quantities": [{"quantity": "the barrier from the start, in eV", "methods_and_checks": ["Plane-wave PAW DFT, with waves that fade out about a cutoff of 510 eV and end at 561, the one k-point (¼, ¼, ¼) and 0.01 eV of Gaussian smearing. A learned potential proposed each route, and r²SCAN and HSE06 each relaxed its ends and its elastic band, unless a member's note says otherwise. The other hybrids are single points on HSE06's path, and the other functionals on r²SCAN's. Each member has its own lowest route, so the partner atoms can differ, as well as what the series changes. A route has a start and an end. Each is this route's own local minimum, with the reactants or the products side by side, and their lowest form can lie well under it. Against 10 measured activation energies of H₂'s reaction with dangling bonds and of the H's loss, with zero-point terms, HSE06 was 0.35 eV off on average (16% of their size). That missed our marks, but beat predicting no change between like cases. The others' mean misses were: HISS 0.36 eV (17%), r²SCAN 0.39 eV (18%). At the Si and Ge of a channel, its barriers counted from H₂ in the gas were on average 0.33 eV too low (21%), and its energies to free an H atom 0.48 eV too high (18%). Some of the measured barriers count from H₂ dissolved in the oxide, which could move that first error by 0.1 eV (6%) either way. Those are all in Si, SiGe, SiC or SiO₂, and no other material's, passivant's or step's energy was checked."], "members": [{"member": "25%: a vacancy of O, with amorphous InGa₃Zn₂O₈", "HSE06": 1.07, "HISS": 1.27, "r²SCAN": 0.98}, {"member": "50%: a vacancy of O, with amorphous InGaZnO₄", "note": "In HSE06 an atom over 5 Å away moves by over 0.4 Å between the ends, so the energies may include a change in the stack itself. The two paths differ in whether Ga17–O238, In31–O206 and In40–O103 change, so some of the functionals' spread may come from that.", "HSE06": 0.55, "HISS": 0.63, "r²SCAN": 0.42}, {"member": "75%: a vacancy of O, with amorphous In₃GaZn₂O₈", "note": "The two functionals' paths differ, so only the values on HSE06's are given here. In HSE06 the program warned that an end may lie above its minimum, which would make the barrier from it too low. The two paths differ in whether In21–O72, In26–O198, In36–O224, Zn58–O256, Ga16–O198, In36–O242, In38–O224, In39–O72 and Zn48–O67 change, so some of the functionals' spread may come from that. HSE06's end relaxed to another structure than r²SCAN's, with an atom over 0.7 Å away, so their reaction energies and the barriers from there can't be compared.", "HSE06": 0.38}]}, {"quantity": "the reverse barrier, in eV", "methods_and_checks": ["Plane-wave PAW DFT, with waves that fade out about a cutoff of 510 eV and end at 561, the one k-point (¼, ¼, ¼) and 0.01 eV of Gaussian smearing. A learned potential proposed each route, and r²SCAN and HSE06 each relaxed its ends and its elastic band, unless a member's note says otherwise. The other hybrids are single points on HSE06's path, and the other functionals on r²SCAN's. Each member has its own lowest route, so the partner atoms can differ, as well as what the series changes. A route has a start and an end. Each is this route's own local minimum, with the reactants or the products side by side, and their lowest form can lie well under it. Against 10 measured activation energies of H₂'s reaction with dangling bonds and of the H's loss, with zero-point terms, HSE06 was 0.35 eV off on average (16% of their size). That missed our marks, but beat predicting no change between like cases. The others' mean misses were: HISS 0.36 eV (17%), r²SCAN 0.39 eV (18%). At the Si and Ge of a channel, its barriers counted from H₂ in the gas were on average 0.33 eV too low (21%), and its energies to free an H atom 0.48 eV too high (18%). Some of the measured barriers count from H₂ dissolved in the oxide, which could move that first error by 0.1 eV (6%) either way. Those are all in Si, SiGe, SiC or SiO₂, and no other material's, passivant's or step's energy was checked."], "members": [{"member": "25%: a vacancy of O, with amorphous InGa₃Zn₂O₈", "HSE06": 0.08, "HISS": 0.0}, {"member": "50%: a vacancy of O, with amorphous InGaZnO₄", "note": "In HSE06 an atom over 5 Å away moves by over 0.4 Å between the ends, so the energies may include a change in the stack itself. The two paths differ in whether Ga17–O238, In31–O206 and In40–O103 change, so some of the functionals' spread may come from that.", "HSE06": 0.44, "HISS": 0.46, "r²SCAN": 0.48}, {"member": "75%: a vacancy of O, with amorphous In₃GaZn₂O₈", "note": "The two functionals' paths differ, so only the values on HSE06's are given here. In HSE06 the program warned that an end may lie above its minimum, which would make the barrier from it too low. The two paths differ in whether In21–O72, In26–O198, In36–O224, Zn58–O256, Ga16–O198, In36–O242, In38–O224, In39–O72 and Zn48–O67 change, so some of the functionals' spread may come from that. HSE06's end relaxed to another structure than r²SCAN's, with an atom over 0.7 Å away, so their reaction energies and the barriers from there can't be compared."}]}, {"quantity": "the reaction energy, in eV", "methods_and_checks": ["Plane-wave PAW DFT, with waves that fade out about a cutoff of 510 eV and end at 561, the one k-point (¼, ¼, ¼) and 0.01 eV of Gaussian smearing. A learned potential proposed each route, and r²SCAN and HSE06 each relaxed its ends and its elastic band, unless a member's note says otherwise. The other hybrids are single points on HSE06's path, and the other functionals on r²SCAN's. Each member has its own lowest route, so the partner atoms can differ, as well as what the series changes. A route has a start and an end. Each is this route's own local minimum, with the reactants or the products side by side, and their lowest form can lie well under it. Against 10 measured activation energies of H₂'s reaction with dangling bonds and of the H's loss, with zero-point terms, HSE06 was 0.35 eV off on average (16% of their size). That missed our marks, but beat predicting no change between like cases. The others' mean misses were: HISS 0.36 eV (17%), r²SCAN 0.39 eV (18%). At the Si and Ge of a channel, its barriers counted from H₂ in the gas were on average 0.33 eV too low (21%), and its energies to free an H atom 0.48 eV too high (18%). Some of the measured barriers count from H₂ dissolved in the oxide, which could move that first error by 0.1 eV (6%) either way. Those are all in Si, SiGe, SiC or SiO₂, and no other material's, passivant's or step's energy was checked."], "members": [{"member": "25%: a vacancy of O, with amorphous InGa₃Zn₂O₈", "HSE06": 0.99, "HISS": 1.27, "r²SCAN": 0.83}, {"member": "50%: a vacancy of O, with amorphous InGaZnO₄", "note": "In HSE06 an atom over 5 Å away moves by over 0.4 Å between the ends, so the energies may include a change in the stack itself. The two paths differ in whether Ga17–O238, In31–O206 and In40–O103 change, so some of the functionals' spread may come from that.", "r²SCAN": -0.06}, {"member": "75%: a vacancy of O, with amorphous In₃GaZn₂O₈", "note": "The two functionals' paths differ, so only the values on HSE06's are given here. In HSE06 the program warned that an end may lie above its minimum, which would make the barrier from it too low. The two paths differ in whether In21–O72, In26–O198, In36–O224, Zn58–O256, Ga16–O198, In36–O242, In38–O224, In39–O72 and Zn48–O67 change, so some of the functionals' spread may come from that. HSE06's end relaxed to another structure than r²SCAN's, with an atom over 0.7 Å away, so their reaction energies and the barriers from there can't be compared."}]}]}